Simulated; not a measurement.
{"formula": "LiH2SI", "space_group": "Pmma", "property": "refractive index and optical absorption", "method": {"name": "r²SCAN with spin–orbit coupling, by independent particles, with the shift that would give HSE06's gap without the coupling, and without excitons, local fields or phonons", "program": "dft", "known_error": "In our tests it missed 15 measured gaps of compounds of Tl, Pb or Bi by 0.4 eV on average, mostly too low, and eight refractive indices were 4% too high."}, "notes": ["Each transition is smeared by 0.1 eV, which limits how well an onset is placed.", "Local fields would lower the index and the absorption most for light polarised perpendicular to its layers. In our tests on four layered semiconductors, that index less the one within the layers was 0.2 to 0.6 too high, so a large birefringence may be half the real one, and a small one many times too small or of the wrong sign.", "The remaining notes are on the crystal's structure and ground state.", "The gap in r²SCAN+rVV10 is typically 20 to 30% too narrow, by our tests.", "With spin–orbit coupling a gap in r²SCAN+rVV10 is usually too narrow, so it needn't be nearer the real one than the gap without."], "structure": {"cell": {"a": 7.11, "b": 4.274, "c": 6.415}, "sites": [["Li", "2a", 0, 0, 0], ["H", "4k", 0.25, 0.2282, 0.4374], ["S", "2e", 0.25, 0, 0.2907], ["I", "2f", 0.25, 0.5, 0.8215]], "relaxed_in": "r²SCAN+rVV10", "starting_structure": "a calculated one, made by putting other elements into a structure from the Materials Project or the Crystallography Open Database and relaxing it with the learned potential PET-OMat"}, "values": {"refractive_index_at_long_wavelengths": 1.9, "electronic_permittivity": 3.6, "refractive_index_at_589_nm": 1.95, "refractive_index_at_589_nm_by_polarisation": {"along a": 1.83, "along b": 1.96, "along c": 2.05}, "birefringence_at_long_wavelengths": 0.192, "birefringence_at_589_nm": 0.222, "abbe_number": 24, "onset_of_direct_absorption_at_1_per_μm_eV": 4.84, "onset_above_band_gap_eV": 0.35, "onset_of_direct_absorption_at_10_per_μm_eV": 5.09, "direct_absorption_at_589_nm_per_μm": 0, "efficiency_of_an_ideal_solar_cell_0.5_μm_thick_by_direct_absorption_percent": 0.0}, "ground_state": {"method": "r²SCAN+rVV10", "program": "dft", "energy_above_hull_meV_per_atom": 7, "magnetic_order": "none"}, "notes_on_the_results": {"notes": ["Every transition is moved up by 0.67 eV, which without the coupling would make the least direct gap 4.97 eV, as in HSE06. The coupling narrows r²SCAN's least direct gap by 0.29 eV, to 4.01 eV, which the shift makes 4.68 eV. It narrows r²SCAN's band gap by 0.21 eV, and the same change turns the 4.70 eV in HSE06 into 4.49 eV.", "Some polarisation reaches 1 per μm at 4.78 eV, and at 5.14 eV all of them do, a spread of 0.36 eV. By axis, it is first reached at 4.93 eV along a, 5.14 eV along b and 4.78 eV along c.", "Up to 12 eV, the mean ε₂, smoothed by 0.1 eV, has peaks of 4.7 at 5.9 eV, 5.7 at 7.5 eV and 3.6 at 11.4 eV.", "Without the coupling, by the same functional and shift, absorption would reach 1 per μm at 4.98 eV, which is 0.28 eV above its band gap of 4.70 eV; the spread between polarisations would be 0.41 eV; the index at 589 nm would be 1.95; the Abbe number would be 25.1; a film's efficiency would be 0.0%.", "The onsets share the error of HSE06's gap. In our tests on crystals other than halides to which it gave 4 to 6 eV, HSE06 missed 14 measured band gaps by 0.4 eV on average, nearly always too narrow, and 28 edges of absorption by as much, either way."]}, "run_times": {"this_property": ["r²SCAN single point, 2 runs (10 atoms): 7 s (48 k-points) and 12 s (192 k-points) on 4 vCPUs (Intel Xeon).", "r²SCAN single point with band energies, 2 runs (10 atoms, 48 k-points): 9 s (bands at 27 k-points) and 14 s (bands at 87 k-points) on 4 vCPUs (Intel Xeon).", "HSE06 single point with band energies (10 atoms, 45 k-points, bands at 10 k-points): 13 s on 16 vCPUs (Intel Xeon).", "r²SCAN+SOC single point with band energies (10 atoms, 48 k-points, with a search for the band edges over many further k-points): 7 s on 16 vCPUs (Intel Xeon).", "r²SCAN+SOC single point with independent-particle optics (10 atoms, 108 k-points, 6,912-point k-mesh for the optics, 134 bands): 5.7 min on 16 vCPUs (Intel Xeon).", "r²SCAN single point with independent-particle optics (10 atoms, 108 k-points, 6,912-point k-mesh for the optics, 67 bands): 97 s on 16 vCPUs (Intel Xeon).", "r²SCAN single point with independent-particle optics (10 atoms, 90 k-points, 45-point k-mesh for the optics, 67 bands, k·p interpolation between the k-points): 51 s on 4 vCPUs (Intel Xeon).", "Together these used 2.1 vCPU-hours."]}}